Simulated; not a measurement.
{"material": "amorphous AlPO₄ on 4H-SiC", "family": "amorphous insulators on GaN and silicon carbide", "design": {"channel": "4H-SiC", "host": "P", "guest": "Al", "share": 0.5, "nitrogen": 0}, "what": "one cell of amorphous AlPO₄", "formula": "Al19O76P19", "method": "Quenched from the melt with the learned potential PET-MAD, which also gave the vibrations, and relaxed with its cell in r²SCAN (our DFT code). The gap with vibrations is from one snapshot, so its difference from the gap at rest is noisy. A gap is at Γ. It passes over one filled level for every 20 anions, and up to as many empty ones that are spread over fewer than ten atoms. The optical permittivity is from r²SCAN in VASP.", "check_against_measurements": {"summary": "Barriers for holes were compared with 18 photoemission values from three groups, mostly of simple oxides on GaN. A change of insulator within one group's values was 0.63 eV off, against 1.03 eV for predicting no change, but among the metal oxides alone it was hardly better than predicting no change. Barriers for electrons failed the same check (1.6 eV off, no better than no change), and oxynitrides, the interface's own dipole and the other properties are unchecked.", "properties": {"barrier for holes": {"bar": "missed, with an error in a change of 0.63 eV, where 0.5 was allowed and predicting no change gives 1.03", "least_change_taken_as_resolved": "0.65 eV"}}, "failed": {"barrier for electrons": "an error in a change of 1.63 eV, against a bar of 0.50 and 1.60 for predicting no change"}}, "known_limit": "Against 12 measured cases on GaN and SiC, ten of this method's conduction edges were within about 0.8 eV, as often high as low. MgO's was about 3 eV too low, and that of an oxide of Al and Ti 1.5 eV too high. So a change in the barrier for electrons between insulators was no better than predicting none.", "caveats": ["By our own rule, a cell is partly crystallised if its cations' strongest Bragg peak is over half a perfect crystal's. Glassy ones have 0.15 to 0.4 of it, and some lie between.", "The hybrid's gaps of these glasses can miss those of real films by about 2 eV either way. Silica's is 9.9 eV against a measured 8.9 (Afanas'ev and Stesmans, 2000), and MgO's barriers on GaN are 2.3 eV for holes and 0.1 for electrons, against a measured 1.2 and 2.8 (Supardan and colleagues, 2019)."], "quench_ps": 13.8, "partly_crystallised": false, "density_g_cm3": 2.127, "optical_permittivity_zz": 2.079, "gap_ev": {"r2scan": 5.063, "hse06": 6.139, "dielectric_dependent_pbe0": 9.265, "dielectric_dependent_pbe0_with_vibrations": 8.912}, "cations": {"Al": {"anions_around": 4.158, "median_bond_angstrom": 1.765}, "P": {"anions_around": 4.0, "median_bond_angstrom": 1.531}}, "largest_force_left_ev_angstrom": 0.053, "structure_from_learned_potential": {"lattice_angstrom": [[12.12, 0.0, 0.0], [0.0, 12.12, 0.0], [0.0, 0.0, 12.12]], "sites_fractional": [["O", 0.5153, 0.8306, 0.7991], ["O", 0.7652, 0.5789, 0.5471], ["O", 0.9993, 0.2173, 0.4946], ["P", 0.0782, 0.0928, 0.1835], ["Al", 0.0733, 0.1381, 0.9247], ["O", 0.0809, 0.6668, 0.8114], ["O", 0.3963, 0.4577, 0.3571], ["P", 0.7134, 0.0005, 0.3384], ["Al", 0.2427, 0.6482, 0.4383], ["O", 0.0257, 0.8333, 0.317], ["Al", 0.8984, 0.9612, 0.5076], ["O", 0.7207, 0.0443, 0.2197], ["O", 0.1532, 0.9832, 0.187], ["Al", 0.7432, 0.5372, 0.6883], ["Al", 0.6616, 0.2604, 0.7051], ["Al", 0.2257, 0.1765, 0.3743], ["P", 0.7118, 0.8337, 0.6102], ["O", 0.4151, 0.0475, 0.5659], ["Al", 0.3612, 0.5949, 0.0113], ["O", 0.2282, 0.1282, 0.5139], ["O", 0.5261, 0.3146, 0.7718], ["O", 0.0347, 0.9138, 0.5035], ["P", 0.191, 0.365, 0.8989], ["P", 0.2822, 0.046, 0.8283], ["O", 0.815, 0.8024, 0.1549], ["O", 0.8938, 0.339, 0.875], ["O", 0.5927, 0.484, 0.2527], ["Al", 0.539, 0.4485, 0.3859], ["O", 0.3544, 0.8653, 0.214], ["P", 0.9088, 0.1955, 0.5722], ["O", 0.4824, 0.63, 0.9493], ["O", 0.8206, 0.2131, 0.1207], ["O", 0.7946, 0.2455, 0.5416], ["O", 0.133, 0.2597, 0.8729], ["O", 0.5312, 0.9612, 0.9661], ["P", 0.656, 0.4391, 0.157], ["P", 0.6829, 0.6379, 0.4731], ["O", 0.1848, 0.7531, 0.1787], ["O", 0.6026, 0.5783, 0.7373], ["O", 0.6831, 0.4022, 0.6737], ["O", 0.1213, 0.4628, 0.8541], ["O", 0.7299, 0.6764, 0.3633], ["O", 0.662, 0.699, 0.9091], ["Al", 0.8323, 0.0672, 0.1353], ["O", 0.3642, 0.6776, 0.1271], ["O", 0.835, 0.9684, 0.0315], ["O", 0.7308, 0.7994, 0.7282], ["O", 0.9967, 0.8475, 0.0727], ["O", 0.7832, 0.4121, 0.1891], ["O", 0.1296, 0.7325, 0.4662], ["P", 0.8714, 0.8479, 0.0505], ["P", 0.2756, 0.4289, 0.3445], ["O", 0.6636, 0.8845, 0.3288], ["O", 0.643, 0.7424, 0.5442], ["O", 0.353, 0.944, 0.8526], ["O", 0.9615, 0.0503, 0.2004], ["O", 0.2067, 0.9055, 0.3893], ["O", 0.0874, 0.144, 0.0691], ["O", 0.3068, 0.3682, 0.8499], ["Al", 0.5368, 0.6861, 0.8208], ["Al", 0.5465, 0.4479, 0.7098], ["O", 0.3196, 0.6971, 0.3268], ["Al", 0.7867, 0.7158, 0.8393], ["O", 0.9428, 0.135, 0.867], ["O", 0.3444, 0.15, 0.8602], ["O", 0.3482, 0.226, 0.6512], ["O", 0.1952, 0.3821, 0.0274], ["O", 0.5214, 0.033, 0.7671], ["O", 0.2493, 0.3166, 0.3886], ["O", 0.7596, 0.1996, 0.7908], ["O", 0.3383, 0.2635, 0.1313], ["O", 0.6462, 0.5034, 0.0526], ["Al", 0.5506, 0.0441, 0.6246], ["P", 0.8808, 0.2359, 0.8131], ["P", 0.3151, 0.1151, 0.6008], ["P", 0.1674, 0.5868, 0.8283], ["O", 0.6342, 0.3081, 0.1481], ["O", 0.8316, 0.5988, 0.7759], ["Al", 0.3907, 0.2655, 0.7843], ["P", 0.3073, 0.7478, 0.2122], ["O", 0.9355, 0.2473, 0.6919], ["Al", 0.0795, 0.849, 0.1852], ["O", 0.8884, 0.0708, 0.5977], ["Al", 0.701, 0.7681, 0.2463], ["O", 0.8318, 0.9941, 0.384], ["O", 0.2023, 0.5153, 0.3972], ["O", 0.8218, 0.847, 0.5527], ["Al", 0.6057, 0.6481, 0.0307], ["O", 0.5777, 0.5695, 0.4597], ["O", 0.2506, 0.6052, 0.9215], ["Al", 0.2802, 0.9692, 0.2802], ["O", 0.2562, 0.048, 0.6997], ["O", 0.3796, 0.4605, 0.0642], ["O", 0.1142, 0.1669, 0.2763], ["O", 0.8581, 0.783, 0.945], ["O", 0.6091, 0.173, 0.6028], ["O", 0.3269, 0.634, 0.5535], ["O", 0.6127, 0.708, 0.1563], ["P", 0.3004, 0.3753, 0.1116], ["O", 0.2439, 0.4339, 0.2162], ["O", 0.6449, 0.0786, 0.4103], ["O", 0.1708, 0.0363, 0.8838], ["P", 0.7554, 0.2815, 0.2021], ["P", 0.3505, 0.5863, 0.6663], ["Al", 0.6718, 0.2189, 0.4611], ["O", 0.7536, 0.2471, 0.3189], ["O", 0.234, 0.5557, 0.7174], ["O", 0.5843, 0.3298, 0.4411], ["P", 0.0991, 0.8462, 0.4204], ["O", 0.6386, 0.9339, 0.5983], ["O", 0.4059, 0.665, 0.7429], ["O", 0.3231, 0.095, 0.3138], ["O", 0.4142, 0.4764, 0.6547], ["P", 0.495, 0.9417, 0.8531]]}, "structure_after_r2scan": {"lattice_angstrom": [[12.373, 0.294, -0.186], [0.294, 12.334, 0.042], [-0.186, 0.042, 11.865]], "sites_fractional": [["O", 0.5085, 0.8251, 0.7861], ["O", 0.7595, 0.5752, 0.5503], ["O", 0.9693, 0.206, 0.4813], ["P", 0.0776, 0.0932, 0.1858], ["Al", 0.0857, 0.1463, 0.925], ["O", 0.0817, 0.6663, 0.8041], ["O", 0.3957, 0.4583, 0.3676], ["P", 0.7124, 0.0025, 0.3332], ["Al", 0.2373, 0.642, 0.4386], ["O", 0.0277, 0.8353, 0.3155], ["Al", 0.8932, 0.9548, 0.5119], ["O", 0.7213, 0.0477, 0.2134], ["O", 0.1484, 0.9804, 0.1904], ["Al", 0.7373, 0.5336, 0.6938], ["Al", 0.6769, 0.2576, 0.6907], ["Al", 0.2342, 0.1772, 0.3673], ["P", 0.7094, 0.8348, 0.6073], ["O", 0.4172, 0.0525, 0.5619], ["Al", 0.365, 0.5961, 0.0089], ["O", 0.2311, 0.1386, 0.5125], ["O", 0.5317, 0.3127, 0.7735], ["O", 0.0285, 0.9076, 0.5088], ["P", 0.1976, 0.3668, 0.8949], ["P", 0.2964, 0.0544, 0.8326], ["O", 0.8115, 0.8079, 0.1572], ["O", 0.8972, 0.3385, 0.8702], ["O", 0.5825, 0.4853, 0.2503], ["Al", 0.5375, 0.4552, 0.3886], ["O", 0.3462, 0.8567, 0.2232], ["P", 0.8968, 0.1859, 0.5733], ["O", 0.4823, 0.6322, 0.9505], ["O", 0.8163, 0.216, 0.1228], ["O", 0.7781, 0.2386, 0.5573], ["O", 0.1385, 0.2659, 0.8725], ["O", 0.5498, 0.9366, 0.9635], ["P", 0.6514, 0.4412, 0.1589], ["P", 0.6808, 0.6395, 0.4721], ["O", 0.1825, 0.756, 0.168], ["O", 0.5974, 0.5744, 0.7371], ["O", 0.6837, 0.4011, 0.678], ["O", 0.1271, 0.4653, 0.8472], ["O", 0.7294, 0.6781, 0.364], ["O", 0.6563, 0.6977, 0.9076], ["Al", 0.8317, 0.0711, 0.133], ["O", 0.3626, 0.6769, 0.1268], ["O", 0.8293, 0.9716, 0.0302], ["O", 0.7278, 0.8031, 0.729], ["O", 0.9875, 0.8468, 0.0729], ["O", 0.7749, 0.4094, 0.2009], ["O", 0.1294, 0.7308, 0.4699], ["P", 0.864, 0.8513, 0.0511], ["P", 0.2798, 0.4293, 0.3458], ["O", 0.6647, 0.8906, 0.3239], ["O", 0.643, 0.7448, 0.5424], ["O", 0.3647, 0.9501, 0.86], ["O", 0.9625, 0.058, 0.1964], ["O", 0.2004, 0.9037, 0.3997], ["O", 0.0926, 0.1463, 0.0721], ["O", 0.3097, 0.3657, 0.8463], ["Al", 0.5321, 0.6834, 0.8179], ["Al", 0.5491, 0.4433, 0.7155], ["O", 0.308, 0.6871, 0.3252], ["Al", 0.7782, 0.7146, 0.8416], ["O", 0.9547, 0.138, 0.8717], ["O", 0.3581, 0.1539, 0.8629], ["O", 0.3539, 0.2291, 0.6502], ["O", 0.2049, 0.3853, 0.0258], ["O", 0.5258, 0.0251, 0.7675], ["O", 0.2588, 0.3146, 0.3775], ["O", 0.769, 0.1989, 0.7917], ["O", 0.3506, 0.2729, 0.1408], ["O", 0.6474, 0.5068, 0.0532], ["Al", 0.5508, 0.0454, 0.6241], ["P", 0.8863, 0.2345, 0.8136], ["P", 0.3205, 0.1218, 0.6001], ["P", 0.1694, 0.5865, 0.8234], ["O", 0.6323, 0.3134, 0.145], ["O", 0.8225, 0.5967, 0.7817], ["Al", 0.4012, 0.2673, 0.7849], ["P", 0.301, 0.7439, 0.2109], ["O", 0.9369, 0.2387, 0.6888], ["Al", 0.0776, 0.8515, 0.182], ["O", 0.8818, 0.0645, 0.6024], ["Al", 0.7017, 0.7726, 0.2454], ["O", 0.8285, 0.9922, 0.3838], ["O", 0.2022, 0.5096, 0.4021], ["O", 0.8174, 0.8448, 0.552], ["Al", 0.6044, 0.651, 0.0315], ["O", 0.5774, 0.5777, 0.4537], ["O", 0.2516, 0.6022, 0.9197], ["Al", 0.2743, 0.9612, 0.2897], ["O", 0.268, 0.0563, 0.7009], ["O", 0.3848, 0.462, 0.0613], ["O", 0.1137, 0.1633, 0.282], ["O", 0.8467, 0.7862, 0.9457], ["O", 0.6036, 0.1712, 0.6017], ["O", 0.3293, 0.6313, 0.5508], ["O", 0.6151, 0.7106, 0.1576], ["P", 0.3095, 0.3821, 0.1121], ["O", 0.2523, 0.4452, 0.2139], ["O", 0.6428, 0.0808, 0.4036], ["O", 0.1881, 0.0488, 0.8878], ["P", 0.7501, 0.2812, 0.2054], ["P", 0.3506, 0.5838, 0.6672], ["Al", 0.6629, 0.2163, 0.4577], ["O", 0.7479, 0.2426, 0.3231], ["O", 0.2354, 0.5566, 0.7121], ["O", 0.5853, 0.3355, 0.4428], ["P", 0.0968, 0.8448, 0.425], ["O", 0.6367, 0.9357, 0.5901], ["O", 0.4, 0.6614, 0.7469], ["O", 0.3216, 0.0831, 0.3127], ["O", 0.4162, 0.4751, 0.6596], ["P", 0.5021, 0.9318, 0.85]]}, "run_times": ["r²SCAN and HSE06 on the channel's crystal in our DFT code (8 atoms): 8 s on 16 vCPUs (Intel Xeon).", "melt, quench and vibrations of the glass with PET-MAD, 6 runs (114 atoms): 1,860 to 2,666 s each on 4 vCPUs (AMD EPYC, Intel Xeon).", "r²SCAN relaxation of the glass in our DFT code, 6 runs (114 atoms): 264 to 468 s each on 16 vCPUs (AMD EPYC, Intel Xeon).", "levels of the glass in our DFT code, once with HSE06 and twice with dielectric-dependent PBE0, 6 runs (114 atoms): 201 to 422 s each on 16 vCPUs (AMD EPYC).", "melt and quench of the insulator on the channel with PET-MAD, 10 runs (288 atoms): 722 to 8,036 s each on 16 vCPUs (AMD EPYC, Intel Xeon).", "r²SCAN relaxation of the stack in our DFT code, 10 runs (384 atoms): 205 to 614 s each on 16 vCPUs (AMD EPYC, Intel Xeon)."]}